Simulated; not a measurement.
{"formula": "Ag2CuBrCl3", "space_group": "R-3m", "property": "magnetic ground state among collinear orders", "method": {"name": "r²SCAN", "program": "dft", "known_error": "On oxides and halides that come out as metals without a U in our tests, it told rightly whether a magnet has a net moment or is an antiferromagnet in 25 of 44, and gave moments to 32 of 38 that have no magnetic order. Its competing phases and elements may have used any of our builds. Put on one zero, their energies agreed within 0.13 meV per atom in nine of ten, but about one magnetic run in fifty ended in another state."}, "notes": ["The moments are spins alone, and a site's is that within a sphere whose radius is about 0.4 of its atom's shortest bond.", "A label such as Ag1 counts that element's sites, in the structure's order.", "r²SCAN binds monovalent Cu in halides too weakly against divalent Cu and the metal, by 0.3 to 0.5 eV for each Cu atom in our tests against measurement. So it makes the real CuCl, CuBr and CuI unstable, and halides with less Cu too stable.", "Without a U, r²SCAN can turn an insulating oxide or halide with moments into a metal.", "r²SCAN can give a metal moments that are too large, or that the real one lacks, and can choose the wrong order."], "caution": "Some of these results are doubtful; see the notes after them.", "values": {"magnetic_order": "ferromagnetic", "kind_of_order_is_decided_in_this_method": true, "net_moment_μB_per_formula_unit": 1.0, "magnetisation_T": 0.073, "site_moments_μB": {"Ag1": 0.07, "Ag2": 0.12, "Cu": 0.37, "Br": 0.12, "Cl": 0.08}, "spin_polarisation_at_fermi_level_percent": -90, "list_of_orders": [{"order": "parallel spins", "energy_meV_per_magnetic_atom": 0}, {"order": "spins opposed in all of the Cu–Cu pairs at 4.35 Å and all at 4.84 Å (0.2 μB on Cu)", "energy_meV_per_magnetic_atom": 14.3}, {"order": "spins opposed in all of the Cu–Cu pairs at 4.35 Å and none at 4.84 Å (0.2 μB on Cu)", "energy_meV_per_magnetic_atom": 14.5}, {"order": "spins opposed in all of the Cu–Cu pairs at 4.35 Å and half at 4.84 Å (0.2 μB on Cu)", "energy_meV_per_magnetic_atom": 16.9}]}, "structure": {"cell": {"a": 7.676, "c": 18.857}, "sites": [["Ag", "3a", 0, 0, 0], ["Ag", "9d", 0.5, 0, 0.5], ["Cu", "6c", 0, 0, 0.3846], ["Br", "6c", 0, 0, 0.255], ["Cl", "18h", 0.1644, 0.8356, 0.5832]], "relaxed_in": "r²SCAN", "starting_structure": "a calculated one from the Alexandria database"}, "ground_state": {"method": "r²SCAN", "program": "dft", "energy_above_hull_meV_per_atom": 48}, "notes_on_the_results": {"notes": ["By their coarse meshes of k-points, the list's energies can be several meV off.", "The polarisation is averaged over about 0.1 eV, and is negative since it favours the minority spin.", "This is the lowest state found from 15 collinear starts. The list's distances and energies, per Cu, are from rougher runs with fewer k-points, on the structure relaxed from parallel spins. With the full k-points, and relaxed only where that promised a gain, the best other state lies 30 meV per Cu higher. The list leaves out the state without moments, which lies at +18.3.", "The majority spin has a gap of 2.54 eV, with the Fermi level within 0.05 eV of its lower edge."]}}